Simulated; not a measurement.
{"material": "amorphous Ge₃₅Sb₂₁Se₄₄", "nominal_atomic_percent": {"Ge": 35.0, "Sb": 21.0, "Se": 44.0}, "how_its_cells_were_made": "A learned potential (a NEP) cooled 6 melts of about 100 atoms (starting temperature 1200 K) at 0.7 K/ps, under 0.3 GPa, and another, PET-MAD, annealed them. VASP, in r²SCAN+rVV10 without spin, then relaxed each glass's atoms and volume at 0 K. The melts were cooled under a load, which was chosen to bring six trial glasses near their measured densities. So fast a quench leaves more disorder than a real glass has, and the composition may really crystallise or unmix.", "cell": "Number 1 of 6. One cell's values scatter about the glass's.", "atoms_in_the_cell": {"Ge": 34, "Sb": 20, "Se": 43}, "structure": {"method": "A learned potential's quench, last relaxed in r²SCAN+rVV10 by our DFT code.", "cubic_cell_side_angstrom": 14.004, "positions_angstrom": {"Ge": [[1.34, 0.79, 13.59], [13.39, 10.82, 9.83], [13.79, 7.06, 6.11], [9.63, 7.3, 10.81], [12.18, 8.24, 1.63], [3.7, 13.82, 9.91], [6.98, 0.27, 3.56], [6.99, 3.69, 1.72], [12.73, 5.8, 11.4], [4.91, 4.02, 5.45], [3.4, 1.97, 2.57], [8.87, 8.81, 0.53], [13.16, 13.57, 13.52], [10.34, 9.03, 12.56], [14.0, 13.96, 8.86], [1.69, 10.07, 10.1], [0.11, 13.54, 2.82], [8.97, 6.29, 0.23], [7.05, 0.9, 9.05], [4.52, 4.0, 1.62], [1.0, 6.21, 8.11], [8.25, 1.66, 6.95], [7.13, 0.93, 13.31], [5.19, 3.45, 11.35], [12.41, 2.19, 11.62], [3.08, 10.68, 8.15], [3.29, 8.25, 5.16], [10.09, 11.32, 11.71], [4.54, 7.49, 9.76], [12.29, 12.35, 11.5], [4.58, 9.91, 3.8], [4.25, 7.05, 7.2], [11.05, 2.14, 5.97], [4.52, 8.76, 12.11]], "Sb": [[9.26, 11.37, 9.12], [3.05, 12.58, 13.93], [0.79, 1.98, 1.93], [7.94, 8.42, 7.02], [10.3, 2.7, 3.44], [1.22, 7.05, 3.85], [11.86, 8.93, 6.64], [4.75, 13.73, 2.05], [5.21, 13.1, 12.07], [7.3, 11.05, 0.52], [8.4, 11.48, 4.86], [3.1, 5.76, 0.18], [10.62, 5.57, 3.86], [7.56, 2.75, 4.35], [3.63, 12.39, 4.35], [13.69, 1.98, 5.5], [7.79, 4.2, 11.23], [1.05, 2.72, 11.62], [5.25, 7.72, 0.51], [4.62, 2.17, 9.03]], "Se": [[10.25, 9.33, 2.44], [6.89, 12.48, 8.98], [3.55, 12.96, 7.7], [11.01, 3.97, 11.05], [13.03, 13.52, 4.92], [11.5, 1.27, 13.58], [11.97, 5.85, 1.62], [0.13, 4.56, 13.14], [12.55, 12.36, 1.45], [3.57, 5.2, 11.65], [8.12, 9.0, 9.66], [10.0, 0.02, 6.55], [8.29, 1.32, 11.05], [4.35, 5.44, 3.57], [1.44, 13.42, 10.69], [3.8, 9.64, 1.54], [6.58, 6.22, 6.85], [13.52, 11.95, 7.72], [2.37, 10.03, 12.38], [0.88, 1.82, 7.82], [6.23, 10.58, 12.07], [12.66, 5.01, 5.56], [7.41, 6.74, 12.17], [3.77, 1.91, 4.93], [5.16, 9.72, 8.52], [8.86, 12.99, 2.78], [1.66, 11.76, 2.76], [13.77, 9.11, 3.14], [12.11, 8.88, 9.29], [13.57, 4.76, 9.26], [1.92, 7.63, 9.94], [6.95, 9.52, 3.77], [2.89, 4.92, 7.3], [11.85, 0.28, 9.98], [4.75, 1.97, 13.15], [9.12, 12.59, 13.44], [1.83, 9.86, 6.29], [8.4, 3.38, 13.72], [10.13, 7.03, 6.95], [7.76, 5.89, 2.34], [12.62, 8.91, 13.37], [6.45, 13.04, 5.57], [9.82, 3.44, 7.53]]}}, "density": {"method": "The volume that VASP's r²SCAN+rVV10 gave after the learned potential's quench.", "known_error": "It was about 4% under the measured density in 32 chalcogenide glasses and films.", "g_per_cm3": 5.02}, "thermal_conductivity": {"method": "Calculated by the harmonic theory of Allen and Feldman, in r²SCAN+rVV10 without spin, by our plane-wave PAW DFT code. That relaxed the cell's atoms again at its volume, to 0.003 eV/Å, and found its force constants by perturbation theory, at 300 eV and Γ. They were interpolated to 4×4×4 wavevectors. The long-ranged forces of the Born charges are left out in this cell, where the filled and empty levels at that k-point, which may be a defect's, lie within 0.5 eV, and the levels there are smeared by 0.05 eV. A mode's diffusivity sums its couplings to the others by the heat flux, and we gave that sum's delta function a Gaussian's standard deviation of 0.4 meV, which is four spacings of the lower half of the modes. The modes have Bose–Einstein statistics, and the structure is frozen at every temperature. Anharmonicity, the long free paths of sound waves, any electrons' heat and a film's interfaces are left out.", "known_error": "It usually reads low, and it failed its check on changes. For about 35 chalcogenide glasses and films at room temperature, it gave a median of about 0.75 of the measured value, and 0.6 to 1.15 for eight in ten. Most bulk selenides read about 0.7, as did Ge₂Sb₂Te₅, the best-measured film, while one laboratory's films and two Te-rich glasses mostly read high. It followed the changes among bulk Ge–Ga–Se glasses, but among like tellurides it did worse than assuming none. Other temperatures are unchecked, and many such glasses soften or crystallise below 600 K.", "at_300_k_w_per_m_k": 0.171, "along_x_y_and_z_at_300_k_w_per_m_k": [0.162, 0.175, 0.176], "by_temperature_w_per_m_k": {"100 K": 0.155, "150 K": 0.164, "200 K": 0.168, "250 K": 0.17, "300 K": 0.171, "400 K": 0.172, "500 K": 0.172, "600 K": 0.173}}, "run_times": ["r²SCAN+rVV10 relaxation, perturbation theory and Allen–Feldman sums in our DFT code (97 atoms): 891 s on 16 vCPUs (AMD EPYC)."]}